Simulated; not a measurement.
{"title": "Selective deposition: a molecule's loss from a full layer of SiMe₂(tBu)(NMe₂) [(tert-butyl)(dimethylamino)dimethylsilane] on amorphous SiO₂ with 4.1 OH per nm², by heat", "notation": "A star marks what is bound to the surface. Where an atom or a bond is called the face's, it may be the layer's.", "scope": "Only a few sorts of loss were searched, and “the by-product” is whatever leaves the layer. The molecule's going back as it came isn't among them. A step that takes a proton of the face's was tried only for a molecule with one nearby. No other isomer of what leaves was searched.", "series": [{"series": "Selective deposition: a molecule's loss from a layer of SiMe₂(tBu)(NMe₂) [(tert-butyl)(dimethylamino)dimethylsilane] on each surface, by heat", "what_changes": "the surface"}, {"series": "Selective deposition: a molecule's loss from a layer of each inhibitor on amorphous SiO₂ with 4.1 OH per nm², by heat", "what_changes": "the inhibitor"}], "method": {"slab": "The slab was cut from a glass that the learned potential PET-MAD-S 1.6 quenched from the melt, and that r²SCAN+rVV10 relaxed to zero stress. Its lower part is held, and the cut bonds there are capped with H or OH. That potential chose which silanols to condense, and annealed the top, and r²SCAN+rVV10 then chose among several forms. It carries a layer of SiC₆H₁₅ from SiMe₂(tBu)(NMe₂), held by Si–O bonds, in place of some of the face's H (SiMe₂(tBu)(NMe₂) + H* → SiC₆H₁₅* + C₂H₇N), with 3 in the cell, or 2.1 per nm². Learned potentials proposed that packing, and it's full by our own criterion. For each sort of loss up to three molecules were tried, from the half that the potential finds better held (or the nearest pairs, for a disulfide), and the easiest is given. A weaker one may go sooner, and the last ones later. For this record DFT relaxed all but the 34 held atoms of the slab's 164 (Si₃₂C₁₈H₅₄O₆₀), in a periodic cell of 12.05 by 12.04 Å at 91° (1.45 nm²) that is 30 Å high.", "dft": "Plane-wave PAW DFT, with a cutoff of 540 eV (around which the plane waves fade out), the Γ point alone, Gaussian smearing of 0.01 eV and a dipole correction. Each gas is one molecule in a box, at the same cutoff. Structures were converged on r²SCAN+rVV10's own forces, to 0.03 eV/Å unless a doubt says otherwise, by our optimiser, in which a learned potential only chooses the next point. Each energy is then a single point with a search for lower electronic states, magnetic ones included. The values in HSE06-D3(BJ), optB88-vdW, rev-vdW-DF2 and ωB97M-V are such single points on r²SCAN+rVV10's structures, and not those methods' own minima or saddles.", "search_for_reactions": "The sorts of reaction were chosen by rule, from the molecule's groups and the face's sites. Each was searched with the potential PET-MAD (PET-MAD-S 1.6, learned from r²SCAN without spin), with D3(BJ) added, from many conformers at a few sites of each kind, by climbing from half-made bonds and by driving them. DFT followed the likeliest paths of the likeliest sorts, going by their tops and by how firmly their products are held. A product is its own path's, and a lower one may lie at another site. A saddle has a negative curvature in DFT, and was followed down on both sides. No barrier was searched for between the layer and a path's own start. A lower path, or another reaction altogether, may exist.", "warnings": "The optimiser's points go through the program's interface for dynamics, which can warn of a trajectory's energy whenever the search jumps to an unrelated structure. A real change of electronic state at a given structure shows against its single point, and is then listed as a doubt.", "states": "All of these are r²SCAN+rVV10's, unless a key names another method. An atom's number is its place in the cell, and a bonded neighbour is any atom within about 1.3 times the sum of the covalent radii, which at a saddle can be a mere contact. Energies count from the surface before the step, with any arriving gas far away. An imaginary wavenumber is from DFT's curvature along a direction that the optimiser's model gave, so its size is a lower limit. A slab's gap and edges are those of the whole thin slab at its k-points, surface states and underside included, so they aren't the material's own. Where a molecule has no bound empty level, its LUMO is a state of its box. The dipole is the whole cell's, and is positive where its positive end is on top. Lists of vibrations hold the other atoms still, and so can give a smaller imaginary one. Positions are those of the molecule and the atoms that hold it, with the vacuum along +z."}, "known_errors": ["This method's transition states missed our check against measurements: r²SCAN+rVV10 put 18 of 19, mostly of small molecules on silicon and metals, lower against the gas than experiments do, and was off by 0.38 eV on average (76% of their mean size, or 3.7 decades in a rate at 250 °C), and rev-vdW-DF2 by 0.30 eV (59%). A second check judged r²SCAN+rVV10's mean errors by pass marks that we fixed beforehand. Its measurements are mostly of small molecules, and its desorptions mostly of weakly bound ones, near 200 K. The 55 free-energy barriers to desorption from metals were 22% off, mostly too high, which passes, but is no better than guessing one value for all (rev-vdW-DF2 was 30% off, mostly too low, and misses). Without Au and Ag r²SCAN+rVV10's error is 32%, which would miss. The 31 on bare oxides and graphite were 18% off, which passes (rev-vdW-DF2 was 29% off, and misses). The 20 prefactors of desorption were 1.5 decades off, mostly too high, which only just passes, but is no better than guessing one value for all. The 16 free-energy barriers to a first reaction on metals were 26% off, mostly too low, which misses (rev-vdW-DF2 was 26% off, mostly too low, and misses). The 14 free-energy barriers to a layer's decomposition on metals were 51% off, mostly too high, which misses, and is no better than guessing one value for all (rev-vdW-DF2 was 50% off, and misses). The worst was four times too high, in a perfect layer that left its fragments no free site, and 3 more layers gave no value. The 10 chances that a precursor reacts at a collision were 4.2 decades off, too high in 8, which misses, and is no better than guessing one value for all (rev-vdW-DF2 was 4.0 decades off, too high in 8, and misses). About half of those references are our estimates from the dose that saturates a face, whereas the calculation is for its best site. The 12 chances that H₂ or CH₄ reacts at a collision with a metal were 1.6 decades off, too high in 12, which passes (rev-vdW-DF2 was 1.0 decades off, too high in 10, and passes). The 43 full layers' densities were 27% off, which misses. On metals the outcome was right for 42 of 43 molecules that react on heating, and 18 of 27 that leave whole, which misses. Another 5 of its slowest cases hadn't ended. No rate was checked for a precursor of Mo, Ru or Hf, on a native oxide, or for any precursor on a layer.", "Outside the rates, energies are electronic ones, extrapolated to no smearing, with no zero-point, thermal or entropy terms and no spin–orbit coupling. They hold for this slab and coverage, and the slab's size wasn't varied for this case.", "The layer is one small, perfect patch, and its neighbours' rearranging adds noise to every energy. A molecule beside a gap, a step or an earlier loss may go much sooner. One that has made further bonds to the face or to its neighbours, which this layer leaves out, may go much later.", "These are calculated steps on ideal slabs, and no forecast of whether or where a film grows, even where the methods agree. A rule that we built on such steps called 22 of 50 published cases of selective deposition rightly (44%), where always saying “no selectivity” gets 25.", "The SiO₂ slab isn't in its lowest form. The values here count from the slab as it was prepared, unless they say otherwise."], "doubts": ["This is one patch of 1.5 nm² of one glass, whose sites differ from each other and from other patches'. It has strained small rings, and hollows about 5 Å deep.", "Some of these results are doubtful; see the notes after them."], "reactions": [{"sort": "leaving with a proton of the face's", "equation": "C₆H₁₅OSi* + H* → C₆H₁₆OSi", "reacting_bonds": {"where_the_path's_search_began": "with the proton of an OH bonded to one Si, for the first molecule that was tried", "bonds_to_form": ["H95–O96", "O94–Si74"], "bonds_to_break": ["O94–H95", "O96–Si74"]}, "outcome": "One saddle was found on the path. After that the atoms had to be dragged into the product's bonding, and fell out of it when they were let go, so the path's end is no minimum. The path's end lies 0.76 eV above the saddle, so the whole step needs more than its barrier.", "values": [{"quantity": "energy of the highest saddle, from the surface before it", "eV": {"r²SCAN+rVV10": 1.37, "HSE06-D3(BJ)": 1.42, "optB88-vdW": 1.28, "rev-vdW-DF2": 1.25, "ωB97M-V": 1.37}, "agreement": "The slab's 5 methods with dispersion agree on the sign, and span 0.17 eV, or 12% of r²SCAN+rVV10's value."}, {"quantity": "reaction energy with the by-product in the gas, from the surface before it", "eV": {"r²SCAN+rVV10": 2.5, "HSE06-D3(BJ)": 2.59, "optB88-vdW": 2.57, "rev-vdW-DF2": 2.22, "ωB97M-V": 2.55}, "agreement": "The slab's 5 methods with dispersion agree on the sign, and span 0.37 eV, or 15% of r²SCAN+rVV10's value."}], "notes": ["Where two minima follow each other on the path, the saddle between them wasn't located. They can differ in conformation or in bonding."], "states": [{"state": "the path's start", "is": "a minimum", "energy_eV": 0.0, "lengths_Å": {"H95–O96": 1.67, "O94–Si74": 3.23, "O94–H95": 0.98, "O96–Si74": 1.62}}, {"state": "the saddle", "is": "a saddle", "energy_eV": 1.37, "lengths_Å": {"H95–O96": 1.03, "O94–Si74": 2.11, "O94–H95": 1.53, "O96–Si74": 1.74}, "angles_deg": {"O94–H95–O96": 128, "Si74–O96–H95": 93, "H95–O94–Si74": 67, "O96–Si74–O94": 73}, "imaginary_wavenumber_per_cm": 221, "bonded_neighbours_Å": {"Si74": "O78 1.63, O63 1.64, O77 1.67, O96 1.74, O94 2.11", "O94": "Si72 1.61, Si74 2.11", "H95": "O96 1.03", "O96": "H95 1.03, Si74 1.74, Si121 1.76"}, "bader_charges_e": {"Si74": 3.34, "O94": -1.59, "H95": 0.66, "O96": -1.57}, "gap_eV": {"r²SCAN+rVV10": 5.02, "HSE06-D3(BJ)": 5.89}, "dipole_e_Å": 0.21}, {"state": "intermediate 1", "is": "a minimum", "energy_eV": 1.16, "lengths_Å": {"H95–O96": 1.0, "O94–Si74": 1.79, "O94–H95": 2.14, "O96–Si74": 1.81}}, {"state": "the path's end", "is": "no minimum, but the point to which the atoms were dragged", "energy_eV": 2.13, "lengths_Å": {"H95–O96": 0.96, "O94–Si74": 1.65, "O94–H95": 3.84, "O96–Si74": 4.81}}, {"state": "the surface after the step", "is": "a minimum", "lengths_Å": {"O94–Si74": 1.65}, "bonded_neighbours_Å": {"Si74": "O78 1.62, O63 1.62, O94 1.65, O77 1.66", "O94": "Si74 1.65, Si72 1.66"}, "bader_charges_e": {"Si74": 3.34, "O94": -1.67}, "gap_eV": {"r²SCAN+rVV10": 4.71, "HSE06-D3(BJ)": 5.58}, "band_edges_from_the_vacuum_eV": {"r²SCAN+rVV10": {"highest_filled": -6.37, "lowest_empty": -1.67}, "HSE06-D3(BJ)": {"highest_filled": -6.98, "lowest_empty": -1.4}}, "dipole_e_Å": -0.16}, {"state": "the leaving gas", "is": "a molecule of SiC₆H₁₆O", "lengths_Å": {"H95–O96": 0.96}, "bonded_neighbours_Å": {"H95": "O96 0.96", "O96": "H95 0.96, Si121 1.66"}, "bader_charges_e": {"H95": 0.58, "O96": -1.42}, "homo_lumo_gap_eV": {"r²SCAN+rVV10": 5.92, "HSE06-D3(BJ)": 6.27}}], "vibrations_at_its_top": {"method": "r²SCAN+rVV10, harmonic, with imaginary wavenumbers written as negative", "moving_atoms": "C6H16O3Si2", "zero_point_energy_less_the_reactants_eV": -0.06, "wavenumbers_per_cm": [3157, 3144, 3117, 3115, 3095, 3086, 3082, 3062, 3058, 3054, 3032, 3024, 2996, 2993, 2990, 2681, 1508, 1500, 1498, 1478, 1475, 1472, 1453, 1442, 1438, 1431, 1418, 1387, 1384, 1276, 1273, 1234, 1208, 1204, 1105, 1027, 1021, 970, 955, 953, 950, 921, 861, 833, 821, 813, 769, 750, 735, 707, 688, 684, 657, 578, 549, 441, 397, 387, 377, 360, 357, 330, 319, 310, 304, 282, 267, 254, 244, 238, 215, 205, 184, 169, 130, 106, 93, 81, 45, 38, -132]}, "positions_Å": {"the saddle": "O63 6.92 2.89 13.32; Si72 8.38 5.48 14.48; Si74 7.40 2.23 14.75; O77 6.21 1.07 14.90; O78 8.70 1.26 14.82; O94 8.61 3.95 14.92; H95 7.67 3.76 16.11; O96 6.95 3.02 16.23; Si121 5.54 3.36 17.22; C122 4.70 1.75 17.55; H123 4.31 1.29 16.64; H124 3.87 1.92 18.24; H125 5.37 1.04 18.03; C126 4.45 4.52 16.27; H127 4.28 4.15 15.25; H128 4.88 5.52 16.21; H129 3.47 4.59 16.75; C130 7.42 5.07 18.47; C131 6.29 4.09 18.79; C132 6.84 2.97 19.69; C133 5.16 4.83 19.52; H134 7.76 5.55 19.40; H135 8.29 4.57 18.03; H136 7.10 5.86 17.79; H137 7.61 2.39 19.18; H138 7.29 3.42 20.58; H139 6.05 2.29 20.01; H140 4.79 5.68 18.94; H141 4.31 4.18 19.74; H142 5.53 5.22 20.48", "the surface after the step": "O63 6.93 2.84 13.10; Si72 8.23 5.43 14.67; Si74 7.47 2.39 14.56; O77 6.25 1.38 15.04; O78 8.73 1.36 14.65; O94 7.98 3.86 15.11"}}], "rates": {"about": "Rates are by transition-state theory, from each named method's energies on r²SCAN+rVV10's structures, with a value for each temperature. The spread is the range of the methods' logarithms. rev-vdW-DF2 and optB88-vdW are close kin, so their agreement shows little. Gases are ideal, with their translation, rigid rotation, symmetry number and spin. Calculated vibrations are r²SCAN+rVV10's harmonic ones, of the whole molecule and of the surface's light atoms that it engages. A small imaginary one counts as real, and any under 50 cm⁻¹ is raised to that. Every site is taken to cover 0.2 nm², to match the calculated one, to ignore its neighbours and to trap each molecule that strikes it while it's empty. Desorption follows from that by detailed balance. “At once” marks a constant over kT/h, about 10¹³ s⁻¹, where this theory fails and no spread is given. A reaction's rate is how fast an unreacted site is converted for good, if that were its only reaction. A layer's group that leaves as a molecule counts as lost only once it's in the gas. Tunnelling, other conformers and a weakly bound molecule's free gliding are left out, so the spread isn't the whole error. These are single steps on an ideal face, and not rates of growth.", "celsius": [150, 250, 350, 450], "reactions": [{"equation": "C₆H₁₅OSi* + H* → C₆H₁₆OSi", "vibrations": "calculated", "over_its_transition_state": {"log10_prefactor_per_second_at_250_C": 12.9, "arrhenius_activation_energy_eV_at_250_C": {"r²SCAN+rVV10": 1.33, "rev-vdW-DF2": 1.2, "optB88-vdW": 1.23, "HSE06-D3(BJ)": 1.37, "ωB97M-V": 1.32}, "log10_rate_constant_per_second": {"r²SCAN+rVV10": [-2.9, 0.1, 2.2, 3.6], "rev-vdW-DF2": [-1.4, 1.4, 3.2, 4.5], "optB88-vdW": [-1.8, 1.0, 2.9, 4.3], "HSE06-D3(BJ)": [-3.5, -0.3, 1.8, 3.3], "ωB97M-V": [-2.9, 0.1, 2.2, 3.7], "spread": [2.1, 1.7, 1.4, 1.2]}}, "log10_rate_per_site_per_second": {"r²SCAN+rVV10": [-8.5, -3.1, 0.6, 3.1], "rev-vdW-DF2": [-5.1, -0.4, 2.7, 4.5], "optB88-vdW": [-9.4, -3.8, 0.0, 2.7], "HSE06-D3(BJ)": [-9.6, -4.0, -0.2, 2.5], "ωB97M-V": [-9.1, -3.5, 0.2, 2.8], "spread": [4.5, 3.6, 2.9, 2.0]}}]}, "notes_on_the_results": {"doubts": ["The layer is crowded, in that its weakest molecule gains 0.4 eV less than a lone one in r²SCAN+rVV10. Any one molecule's loss can relieve that, so a fast loss may only thin the layer."]}, "run_times": ["r²SCAN+rVV10 relaxation, with the learned potential PET-MAD choosing the steps, 2 runs (140 to 164 atoms): 122 to 134 s each on 16 vCPUs (AMD EPYC, Intel Xeon).", "r²SCAN+rVV10 single point, with a search for lower electronic states, 6 runs (140 to 164 atoms): 55 to 267 s each on 16 vCPUs (AMD EPYC, Intel Xeon).", "search for the step's paths with the learned potential PET-MAD and D3(BJ) (164 atoms): 6,112 s on 32 vCPUs (Intel Xeon).", "r²SCAN+rVV10 search for saddles and their ends in the DFT code, with the learned potential PET-MAD choosing the steps (164 atoms): 3,197 s on 16 vCPUs (Intel Xeon).", "r²SCAN+rVV10 relaxation of a molecule in the DFT code, with the learned potential PET-MAD choosing the steps (24 atoms): 286 s on 8 vCPUs (Intel Xeon).", "r²SCAN+rVV10 single point of a molecule in the DFT code, with a search for lower electronic states (24 atoms): 108 s on 8 vCPUs (Intel Xeon).", "rev-vdW-DF2 single point of a molecule in the DFT code, with a search for lower electronic states (24 atoms): 145 s on 8 vCPUs (Intel Xeon).", "optB88-vdW single point of a molecule in the DFT code, with a search for lower electronic states (24 atoms): 126 s on 8 vCPUs (Intel Xeon).", "HSE06-D3(BJ) single point of a molecule in the DFT code, with a search for lower electronic states (24 atoms): 102 s on 16 vCPUs (Intel Xeon).", "ωB97M-V single point of a molecule in the DFT code, with a search for lower electronic states (24 atoms): 86 s on 16 vCPUs (AMD EPYC).", "rev-vdW-DF2 single point, with a search for lower electronic states (164 atoms): 121 s on 16 vCPUs (Intel Xeon).", "optB88-vdW single point, with a search for lower electronic states (164 atoms): 67 s on 16 vCPUs (AMD EPYC).", "HSE06-D3(BJ) single point, with a search for lower electronic states (164 atoms): 612 s on 16 vCPUs (Intel Xeon).", "ωB97M-V single point, with a search for lower electronic states (164 atoms): 1,930 s on 16 vCPUs (Intel Xeon).", "rev-vdW-DF2 single points on 2 structures in the DFT code, with a search for lower electronic states (164 atoms): 163 s on 16 vCPUs (AMD EPYC).", "optB88-vdW single points on 2 structures in the DFT code, with a search for lower electronic states (164 atoms): 243 s on 16 vCPUs (Intel Xeon).", "HSE06-D3(BJ) single points on 2 structures in the DFT code, with a search for lower electronic states (164 atoms): 887 s on 16 vCPUs (AMD EPYC).", "ωB97M-V single points on 2 structures in the DFT code, with a search for lower electronic states (164 atoms): 968 s on 16 vCPUs (AMD EPYC).", "r²SCAN+rVV10 force constants by finite differences in the DFT code, 7 runs (140 to 164 atoms): 440 to 2,262 s each on 16 vCPUs (AMD EPYC, Intel Xeon).", "r²SCAN+rVV10 force constants by finite differences in the DFT code (24 atoms): 1,923 s on 8 vCPUs (Intel Xeon)."]}